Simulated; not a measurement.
{"formula": "ThS3", "space_group": "P2_1/m", "property": "refractive index and optical absorption", "method": {"name": "r²SCAN+rVV10 by independent particles, moved to HSE06's gap, without excitons, local fields, phonons or spin–orbit coupling", "program": "dft", "known_error": "In our tests on 54 crystals with direct gaps over 1.2 eV, it missed the refractive index measured below the gap by 3% on average, while Abbe numbers were about a quarter too high, and absorption near the edge was often only half the measured."}, "notes": ["Local fields would lower the index and the absorption most for light polarised perpendicular to its layers. In our tests on four layered semiconductors, that index less the one within the layers was 0.2 to 0.6 too high, so a large birefringence may be half the real one, and a small one many times too small or of the wrong sign.", "The onsets share the error of HSE06's gap. In our tests on 150 semiconductors to which it gave 1 to 4 eV, HSE06 missed the measured gap by 0.3 eV on average, and was up to about 1 eV too narrow in ionic ones.", "The remaining notes are on the crystal's structure and ground state.", "The gap in r²SCAN+rVV10 is typically 20 to 30% too narrow, by our tests."], "structure": {"cell": {"a": 5.464, "b": 4.161, "c": 9.08, "beta": 97.36}, "sites": [["Th", "2e", 0.2154, 0.25, 0.3388], ["S", "2e", 0.0204, 0.25, 0.8372], ["S", "2e", 0.6392, 0.25, 0.8446], ["S", "2e", 0.7369, 0.25, 0.442]], "relaxed_in": "r²SCAN+rVV10", "starting_structure": "a calculated one from the Alexandria database"}, "values": {"refractive_index_at_long_wavelengths": 2.43, "electronic_permittivity": 5.89, "refractive_index_at_589_nm": 2.55, "refractive_index_at_589_nm_by_polarisation": {"perpendicular to the ab plane": 2.42, "along b": 2.56, "along a": 2.67}, "birefringence_at_long_wavelengths": 0.223, "birefringence_at_589_nm": 0.249, "abbe_number": 15, "onset_of_direct_absorption_at_1_per_μm_eV": 3.34, "onset_above_band_gap_eV": 0.5, "onset_of_direct_absorption_at_10_per_μm_eV": 3.82, "direct_absorption_at_589_nm_per_μm": 0, "efficiency_of_an_ideal_solar_cell_0.5_μm_thick_by_direct_absorption_percent": 2.4}, "ground_state": {"method": "r²SCAN+rVV10", "program": "dft", "energy_above_hull_meV_per_atom": 42, "magnetic_order": "none"}, "notes_on_the_results": {"notes": ["Every transition is moved up by 0.55 eV, which makes the least direct gap 2.86 eV, as in HSE06. That is also its band gap, to within 0.02 eV.", "The transition across r²SCAN+rVV10's least direct gap, at Γ, is forbidden or nearly so: its Kane energy 2|p|²/m is under 0.01 eV. The first transition at that point whose mean Kane energy is 1 eV or more lies 1.67 eV higher.", "Direct absorption that is under 1 per μm, but can still matter in a thick piece, begins at the least direct gap of 2.86 eV.", "The polarisations' onsets lie close together: their spread, from where one reaches 1 per μm to where all do, is 0.01 eV.", "Up to 10 eV, the mean ε₂, smoothed by 0.1 eV, has peaks of 10 at 5.1 eV, 10 at 6.4 eV and 8.7 at 7.4 eV.", "Sunlight (AM1.5G) offers 2.8 mA/cm² above the band gap of 2.84 eV, of which a film 500 nm thick on a mirror, with no reflection at its front, absorbs 1.0. With only the radiative loss of a perfect absorber with that gap, a film's efficiency would be 2.4%."]}, "run_times": {"this_property": ["HSE06 single point with band energies (8 atoms, 50 k-points, bands at 9 k-points): 19 s on 16 vCPUs (Intel Xeon).", "r²SCAN+rVV10 single point with independent-particle optics (8 atoms, 80 k-points, 92 bands, k·p interpolation between the k-points): 42 s on 4 vCPUs (Intel Xeon).", "r²SCAN+rVV10 single point with independent-particle optics (8 atoms, 80 k-points, 1 k-point for the optics, 39 empty bands): 19 s on 4 vCPUs (Intel Xeon).", "Together these used 9.1 vCPU-minutes."]}}